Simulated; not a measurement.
{"material": "amorphous SiO₂/largely crystalline HfO₂ with an oxide layer of 75% Zr and 25% Nb", "family": "dipole layers between amorphous silica and largely crystalline hafnia", "design": {"dopant": "Nb", "codopant": "Zr", "share": 75}, "added_cations_1e14_per_cm2": {"Nb": 1.81, "Zr": 5.44}, "method": "Learned potentials made this structure. NEP89 quenched the two films, and PET-MAD relaxed them, and then, with every mass set to 25 u, melted the middle of the stack at 5000 K, held it at 3200 K for 4.5 ps, cooled it to 1400 K in 9 ps and then to 100 K, and relaxed it. r²SCAN at 500 eV (PAW, Γ point, dipole correction) then relaxed it for up to 12 steps, towards 0.12 eV/Å. Atoms tagged 0 stayed where the potentials put them, and those tagged 2 moved as one body. The undoped stacks' and crystalline oxides' values were calculated beforehand in the DFT code, with the same PAW files. A threshold shift is the vacuum step of a blank, which is the same stack with a layer of HfO₂, less this stack's.", "check_against_measurements": "This method missed its check: for six elements, differences between mean shifts were 0.32 V off, where 0.25 was allowed and predicting no change gives 0.44. That supports a large change's direction, and not its size. The other quantities are unchecked. No measured shift was compared for Nb. No measured shift was compared for Zr.", "limits": "There is no silicon channel, gate metal or fixed charge, and the layer was put at the interface by hand. The potentials have no explicit long-range electrostatics. PET-MAD's energies favour large dipoles more than r²SCAN's do, so it probably exaggerates differences between layers. The slab's free faces can set its gap. The melt's height is fixed by an assumed volume for each oxide, which the added thickness mostly repeats.", "note": "This is one small glass. Its step scatters from glass to glass by 0.6 to 1.2 V, depending on the layer, so only the mean of many is a prediction. A state's shares are as the DFT code divides it among the atoms, and another division would give other shares.", "zero_of_the_shifts": "The blank only adds HfO₂ to HfO₂, which should shift nothing, yet its vacuum step lies 0.26 ± 0.05 V from that of the stack with no layer, for an unknown cause. So the zero of these shifts is unsure by about that much, and those from the blank were mostly more negative than the measured ones. This layer's mean shift is negative from the blank and positive from the stack with no layer, so the calculation doesn't show which way it moves a threshold.", "threshold_shift_of_all_cells_V": {"mean": -0.087, "standard_error": 0.065, "cells": 128, "mean_from_the_stack_with_no_layer": 0.178}, "r2SCAN": {"vacuum_step_hafnia_less_silica_eV": -1.142, "slab_gap_eV": 3.471, "highest_filled_state_shares": {"Si": 0.0, "O": 0.95, "Hf": 0.05, "Nb": 0.0, "Zr": 0.0}, "lowest_empty_state_shares": {"Si": 0.01, "O": 0.32, "Hf": 0.03, "Nb": 0.61, "Zr": 0.02}, "threshold_shift_V": -0.791, "largest_force_left_eV_per_angstrom": 0.096, "dopants": {"Nb": {"effective_coordination_number": 4.92, "oxygen_bond_angstrom": 1.935, "share_of_its_oxygens_on_Si": 0.27, "share_of_its_oxygens_on_Hf": 0.73}, "Zr": {"effective_coordination_number": 4.78, "oxygen_bond_angstrom": 2.048, "share_of_its_oxygens_on_Si": 0.24, "share_of_its_oxygens_on_Hf": 0.6}}, "Si_O_Si_bridges": 43, "oxygens_on_one_Si": 10, "O_O_bonds": 0}, "structure_from_the_learned_potentials": {"cell_angstrom": [10.5, 10.5, 29.0], "elements": "Si O O O O Si Si O O O Si O Si O O Si Si O Si Si O O O O O O O Si O O Si O O O O O O O Si O Si Si O O Si O Si O O O O Si O O O O Si O O O Si O O Si O O Si O O Si Si Si O Hf Hf O O O O O O O O Hf O Hf O O O O O Hf O Hf O Hf O O O O O Hf Hf O O Hf Hf O O O O O Hf Hf O O O O Hf Hf O O O O Hf Hf O O O O Hf Hf O O Hf Hf O Hf Hf O O O Hf O O O Nb O Zr O Zr Zr O O O O O O O Zr Zr O Nb Zr O O O O O", "tags": "0000010110110111001010101011001011000011011001010110110111100001101001002212221211111122212121211221211122121112221111221221121112222221122122111111111111111111111111111", "positions_angstrom": [[2.89, 8.423, 5.64], [7.888, 6.806, 5.988], [8.286, 2.009, 6.967], [9.665, 8.575, 5.492], [4.387, 8.602, 5.065], [7.49, 1.641, 18.032], [6.776, 9.222, 8.522], [4.212, 3.426, 9.602], [0.75, 4.676, 12.545], [8.072, 8.752, 7.658], [1.224, 0.824, 11.269], [0.285, 6.083, 10.122], [1.938, 3.24, 6.707], [7.851, 10.458, 9.25], [8.238, 6.304, 12.839], [9.219, 5.941, 9.776], [1.843, 8.073, 8.181], [3.144, 2.26, 6.228], [7.972, 7.642, 11.902], [1.388, 6.0, 6.182], [6.121, 1.957, 10.394], [4.971, 0.527, 5.475], [1.739, 7.086, 11.943], [1.742, 9.541, 5.283], [8.815, 4.751, 10.807], [8.966, 5.626, 8.177], [8.424, 7.255, 10.352], [8.274, 4.735, 12.351], [0.643, 9.047, 7.64], [0.4, 2.81, 6.403], [9.211, 0.785, 9.634], [2.182, 4.626, 5.944], [3.641, 10.019, 16.239], [8.995, 4.164, 13.694], [7.006, 9.18, 5.23], [5.868, 2.868, 5.919], [1.496, 6.551, 7.713], [10.315, 5.756, 5.884], [2.419, 8.393, 11.251], [5.949, 8.692, 9.754], [8.16, 8.385, 6.063], [7.322, 2.238, 11.435], [7.452, 1.272, 12.744], [10.125, 0.452, 6.012], [8.85, 5.644, 6.553], [2.078, 1.91, 10.406], [0.329, 9.528, 6.102], [2.007, 8.372, 9.706], [4.987, 1.571, 7.979], [8.69, 2.042, 10.556], [3.977, 8.153, 11.361], [9.874, 1.693, 6.984], [10.35, 0.122, 10.651], [5.425, 10.266, 11.946], [2.157, 7.042, 5.205], [6.383, 7.762, 12.058], [5.432, 8.828, 11.312], [2.356, 4.669, 10.638], [8.667, 8.975, 12.433], [5.635, 9.435, 7.395], [4.702, 1.822, 6.386], [6.578, 3.609, 8.281], [3.113, 8.473, 7.257], [1.268, 5.634, 11.344], [8.687, 10.221, 15.206], [1.97, 3.516, 8.292], [2.617, 3.346, 9.762], [10.328, 1.296, 8.469], [8.047, 4.34, 6.089], [5.506, 2.65, 9.086], [7.188, 3.207, 6.811], [5.518, 9.542, 5.781], [3.554, 2.043, 22.108], [0.053, 0.573, 23.501], [2.038, 6.994, 18.676], [7.05, 2.043, 22.112], [5.299, 4.53, 23.877], [5.305, 6.972, 23.928], [10.26, 1.025, 19.783], [5.306, 9.78, 23.874], [8.98, 5.298, 17.551], [9.026, 2.048, 17.636], [0.106, 7.446, 18.859], [0.119, 9.616, 19.603], [1.793, 5.019, 18.359], [8.748, 5.446, 15.57], [0.051, 4.571, 21.92], [0.048, 7.294, 22.115], [0.059, 9.822, 21.916], [8.762, 8.748, 20.216], [1.806, 9.777, 23.872], [5.397, 7.018, 18.626], [3.551, 4.572, 21.922], [3.538, 4.193, 19.555], [0.052, 2.046, 22.114], [6.978, 4.276, 19.611], [1.856, 8.495, 20.282], [3.552, 7.292, 22.118], [8.8, 4.53, 23.876], [7.011, 8.454, 18.192], [7.056, 7.29, 22.109], [2.042, 4.225, 16.468], [7.087, 9.746, 19.804], [3.679, 6.21, 19.672], [1.806, 1.719, 23.924], [3.554, 0.573, 23.499], [2.857, 1.112, 17.439], [8.798, 6.975, 23.935], [9.657, 9.685, 17.771], [7.027, 3.719, 12.085], [8.799, 3.53, 20.093], [3.558, 9.817, 21.917], [7.052, 5.824, 23.504], [8.8, 3.16, 22.403], [5.275, 3.43, 20.305], [9.872, 1.88, 14.716], [5.335, 5.049, 18.248], [5.946, 9.591, 14.744], [7.051, 0.575, 23.503], [8.801, 8.41, 22.4], [4.344, 0.651, 18.806], [1.799, 4.527, 23.876], [8.806, 9.783, 23.868], [7.226, 6.278, 19.443], [10.038, 0.725, 16.463], [1.801, 8.408, 22.4], [1.447, 0.415, 16.02], [1.867, 3.157, 20.212], [1.89, 10.45, 18.755], [5.3, 1.724, 23.93], [5.301, 3.163, 22.402], [5.305, 8.408, 22.401], [1.796, 6.969, 23.93], [7.052, 9.82, 21.919], [0.047, 5.823, 23.506], [3.543, 9.718, 19.799], [3.557, 3.066, 17.641], [1.803, 3.161, 22.4], [3.549, 5.822, 23.508], [6.942, 4.832, 15.566], [8.8, 1.723, 23.93], [7.053, 4.568, 21.921], [0.048, 2.808, 19.26], [6.952, 0.376, 17.196], [1.059, 2.428, 17.48], [5.473, 2.244, 15.198], [0.407, 3.314, 13.917], [5.401, 7.44, 16.553], [7.221, 9.165, 16.135], [6.693, 3.035, 17.912], [8.754, 7.148, 18.245], [5.54, 0.763, 13.766], [8.456, 7.402, 16.144], [2.172, 7.166, 16.666], [3.174, 8.323, 14.317], [0.239, 4.657, 15.461], [0.444, 9.686, 13.849], [1.97, 2.975, 14.795], [3.588, 0.932, 13.59], [5.378, 3.869, 16.302], [2.309, 10.174, 14.294], [3.729, 4.946, 15.806], [3.696, 8.135, 16.077], [9.385, 0.145, 13.293], [2.068, 9.95, 11.75], [0.6, 1.595, 12.568], [5.359, 8.659, 20.236], [7.384, 1.139, 19.574], [3.702, 8.309, 18.302]]}, "structure_after_r2SCAN": {"cell_angstrom": [10.5, 10.5, 29.0], "elements": "Si O O O O Si Si O O O Si O Si O O Si Si O Si Si O O O O O O O Si O O Si O O O O O O O Si O Si Si O O Si O Si O O O O Si O O O O Si O O O Si O O Si O O Si O O Si Si Si O Hf Hf O O O O O O O O Hf O Hf O O O O O Hf O Hf O Hf O O O O O Hf Hf O O Hf Hf O O O O O Hf Hf O O O O Hf Hf O O O O Hf Hf O O O O Hf Hf O O Hf Hf O Hf Hf O O O Hf O O O Nb O Zr O Zr Zr O O O O O O O Zr Zr O Nb Zr O O O O O", "tags": "0000010110110111001010101011001011000011011001010110110111100001101001002212221211111122212121211221211122121112221111221221121112222221122122111111111111111111111111111", "positions_angstrom": [[2.89, 8.423, 5.64], [7.888, 6.806, 5.988], [8.286, 2.009, 6.967], [9.665, 8.575, 5.492], [4.387, 8.602, 5.065], [7.509, 1.428, 17.911], [6.776, 9.222, 8.522], [4.231, 3.402, 9.61], [0.742, 4.577, 12.532], [8.072, 8.752, 7.658], [1.266, 0.73, 11.203], [0.299, 5.97, 10.115], [1.938, 3.24, 6.707], [7.841, 10.441, 9.257], [8.251, 6.164, 12.835], [9.233, 5.861, 9.771], [1.843, 8.073, 8.181], [3.144, 2.26, 6.228], [7.947, 7.498, 11.895], [1.388, 6.0, 6.182], [6.136, 1.878, 10.354], [4.971, 0.527, 5.475], [1.726, 7.002, 11.937], [1.742, 9.541, 5.283], [8.806, 4.646, 10.763], [8.966, 5.626, 8.177], [8.444, 7.158, 10.363], [8.273, 4.606, 12.305], [0.643, 9.047, 7.64], [0.4, 2.81, 6.403], [9.228, 0.734, 9.622], [2.182, 4.626, 5.944], [3.637, 9.816, 16.112], [9.002, 3.97, 13.609], [7.006, 9.18, 5.23], [5.868, 2.868, 5.919], [1.496, 6.551, 7.713], [10.315, 5.756, 5.884], [2.421, 8.291, 11.233], [5.998, 8.566, 9.718], [8.16, 8.385, 6.063], [7.318, 2.138, 11.417], [7.438, 1.152, 12.704], [10.125, 0.452, 6.012], [8.85, 5.644, 6.553], [2.117, 1.825, 10.343], [0.329, 9.528, 6.102], [1.953, 8.327, 9.71], [4.987, 1.571, 7.979], [8.719, 1.964, 10.584], [3.973, 8.001, 11.256], [9.874, 1.693, 6.984], [10.378, 0.031, 10.599], [5.451, 10.092, 11.885], [2.157, 7.042, 5.205], [6.35, 7.555, 12.013], [5.438, 8.653, 11.258], [2.377, 4.588, 10.661], [8.595, 8.855, 12.409], [5.635, 9.435, 7.395], [4.702, 1.822, 6.386], [6.578, 3.609, 8.281], [3.113, 8.473, 7.257], [1.272, 5.541, 11.346], [8.734, 10.012, 15.092], [1.97, 3.516, 8.292], [2.634, 3.294, 9.749], [10.328, 1.296, 8.469], [8.047, 4.34, 6.089], [5.521, 2.634, 9.083], [7.188, 3.207, 6.811], [5.518, 9.542, 5.781], [3.577, 1.787, 21.972], [0.076, 0.317, 23.366], [2.07, 6.775, 18.506], [7.072, 1.787, 21.977], [5.321, 4.274, 23.742], [5.327, 6.715, 23.793], [10.323, 0.801, 19.633], [5.328, 9.524, 23.738], [9.011, 5.1, 17.457], [9.048, 1.86, 17.542], [0.154, 7.263, 18.655], [0.149, 9.388, 19.486], [1.809, 4.804, 18.241], [8.769, 5.256, 15.482], [0.073, 4.315, 21.785], [0.071, 7.038, 21.98], [0.081, 9.566, 21.781], [8.788, 8.478, 20.083], [1.829, 9.521, 23.736], [5.413, 6.793, 18.477], [3.574, 4.315, 21.787], [3.565, 3.978, 19.438], [0.074, 1.789, 21.979], [7.001, 4.065, 19.508], [1.885, 8.244, 20.148], [3.574, 7.036, 21.983], [8.822, 4.274, 23.741], [7.021, 8.258, 18.053], [7.078, 7.034, 21.974], [2.074, 3.997, 16.363], [7.115, 9.492, 19.691], [3.703, 5.999, 19.533], [1.828, 1.463, 23.789], [3.577, 0.317, 23.364], [2.87, 0.887, 17.333], [8.82, 6.719, 23.8], [9.63, 9.484, 17.672], [7.007, 3.622, 12.043], [8.8, 3.275, 19.989], [3.58, 9.561, 21.782], [7.075, 5.568, 23.369], [8.823, 2.904, 22.268], [5.295, 3.199, 20.177], [9.877, 1.702, 14.634], [5.344, 4.822, 18.136], [5.928, 9.358, 14.666], [7.073, 0.319, 23.368], [8.824, 8.154, 22.265], [4.354, 0.42, 18.686], [1.822, 4.271, 23.741], [8.828, 9.527, 23.733], [7.233, 6.066, 19.313], [10.038, 0.53, 16.379], [1.824, 8.152, 22.265], [1.431, 0.197, 15.919], [1.898, 2.92, 20.083], [1.911, 10.189, 18.616], [5.322, 1.467, 23.795], [5.323, 2.906, 22.267], [5.327, 8.152, 22.266], [1.818, 6.713, 23.795], [7.075, 9.564, 21.784], [0.07, 5.567, 23.371], [3.569, 9.47, 19.66], [3.578, 2.844, 17.527], [1.825, 2.905, 22.265], [3.571, 5.566, 23.372], [6.971, 4.632, 15.486], [8.822, 1.467, 23.794], [7.075, 4.312, 21.786], [0.068, 2.603, 19.147], [6.992, 0.215, 16.999], [1.084, 2.201, 17.378], [5.515, 2.025, 15.142], [0.419, 3.143, 13.843], [5.426, 7.196, 16.408], [7.26, 8.968, 16.015], [6.718, 2.824, 17.822], [8.776, 6.958, 18.133], [5.564, 0.569, 13.716], [8.485, 7.197, 16.036], [2.242, 6.942, 16.5], [3.188, 8.173, 14.163], [0.258, 4.446, 15.396], [0.458, 9.536, 13.681], [1.989, 2.759, 14.694], [3.62, 0.774, 13.543], [5.401, 3.665, 16.212], [2.316, 10.017, 14.197], [3.758, 4.709, 15.686], [3.746, 7.932, 15.914], [9.395, 0.011, 13.202], [2.122, 9.872, 11.703], [0.638, 1.504, 12.489], [5.379, 8.408, 20.102], [7.407, 0.874, 19.432], [3.739, 8.094, 18.136]]}, "run_times": ["melt and quench of 2 cells with the learned potential PET-MAD, 64 runs (169 atoms): 2,537 to 5,374 s each on 4 vCPUs (AMD EPYC, Intel Xeon).", "r²SCAN relaxation, 128 runs (169 atoms): 93 to 1,081 s each on 16 vCPUs (AMD EPYC, Intel Xeon).", "HSE06 single point, 4 runs (169 atoms): 486 to 819 s each on 16 vCPUs (AMD EPYC, Intel Xeon)."]}